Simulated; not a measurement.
{"film": "Ni2Si", "face": "δ-Ni₂Si(100)", "precursor": "Ni(iPr-dad)2", "co_reactants": ["SiH3CH3"], "abbreviations": {"iPr-dad": "1,4-diisopropyl-1,4-diazabutadiene, C8H16N2"}, "about": "A calculated cycle of thermal atomic layer deposition (ALD), in growth on one face of the film itself, so it says nothing of nucleation on another material. Its values are calculated, and use a measurement only where they say so. The precursor and the process may never have been tried, and volatility wasn't calculated. * marks an adsorbed species, (g) a gas and (s) a solid. Formulas show which atoms are joined, and no multiple bonds.", "caveat": "In rev-vdW-DF2's tests of this slab with Cl, CO and an adatom, a finer k-mesh than the energies' moved an energy of adsorption by up to 0.007 eV (0.5%), a wider cell (where the site was the same) by 0.009 eV (0.7%), and more held layers by 0.07 eV (5.0%), where the percentages are of those energies' mean size. The film is taken to be this form of the crystal, though it may grow in another, or be amorphous.", "series": ["Thermal ALD on δ-Ni₂Si(100) with SiH3CH3, in which the metal's precursor changes", "Thermal ALD on δ-Ni₂Si(100) from Ni(iPr-dad)2, in which the co-reactant changes", "Thermal ALD from Ni(iPr-dad)2 and SiH3CH3, in which the film or its face changes"], "conditions": "Ni(iPr-dad)2 at 10 Pa for 2 s, then SiH3CH3 at 100 Pa for 10 s, each followed by 5 s in vacuum.", "method": {"slab": "The slab was cut from the crystal at rev-vdW-DF2's lattice (a = 5.016, b = 3.715, c = 7.040 Å), and is 6.9 Å thick, with its lowest 44% of atoms held and Ni outermost. In rev-vdW-DF2 it had the lowest surface energy, by only 1 to 3%, of 57 endings of 9 low-index faces that aren't polar, each in its smallest cell, at chemical potentials midway between those of the film's equilibria with its two neighbouring solids.", "dft": "Plane-wave PAW DFT in our DFT code. Each adsorbed fragment and each step was calculated alone on a slab about 11 to 14 Å wide. Learned potentials proposed poses and paths, and rev-vdW-DF2 gave the structures and the adsorbates' harmonic vibrations. r²SCAN+rVV10, optB88-vdW and RPBE are single points on those. optB88-vdW is close kin to rev-vdW-DF2, so their agreement shows little. RPBE has no dispersion, and can leave a molecule unbound on those structures, which acts as a false barrier to its landing, so its kinetics means little for bulky precursors.", "network": "The steps were listed by rule: the loss of each ligand, the scissions of small fragments, chosen transfers of H and of ligands, and the ways to volatile products. A step outside that list may be faster. A metal complex or silane that any of our cycles doses is taken only in the pose in which it lands, even where a step makes it on the face. Some have a form that is lower by 0.2 to about 2 eV, so such a step can be far too slow. A larger ligand breaks down only by the one or two routes that a rough search with the learned potential PET-MAD found easiest, and takes H in one order. That choice matters: for one Ru precursor, adding other cycles' carbon fragments cut the growth 7 to 600 times, and the precursor's own deposition thousands of times.", "rates": "Harmonic transition-state theory, on the adsorbates' own modes less a saddle's lowest, with those under 50 cm⁻¹ raised to that, and ideal gases with their full entropy. There's no tunnelling, and equivalent paths count once. Diffusion and a molecule's landing in its adsorbed state are assumed to have no barrier. An atom joins or leaves a solid, with no barrier, as a bare adatom. On a flat face a lone one usually lies well above the solid, so the last ligand may leave more easily at a real step or island. A metal atom can also do so with one of the face's O, as at a kink, and in a further run with one halogen. Either can give etching, which may or may not be real. Where DFT's layers of a compound film's own elements, or of Al or Zn, gather into islands, atoms also pass straight between those and the solids, which can speed etching as well as growth, though a step's values are a lone adatom's. Other atoms first have to leave theirs.", "simulation": "Our own mean-field rate equations, with 15 sites a nm² and nothing fitted to measurements, ran from the clean face for up to 100 cycles. Residues can go on building up for thousands, so even a growth that isn't marked as still changing may later fall, or stop. By-products never return, one with a metal, Si or B but no C or H leaves no faster than its vapour pressure in that functional allows (where it isn't also a reactant, and the calculated solids and 100 Pa of O2 can make it up; RPBE's is often many powers of ten above the others', and can give false etching), and the face keeps its structure. In a cycle, residues stay on top and block the face, and a solid that their chemical potentials favour is only noted. The precursor was also run by itself, on the steps that all its cycles on this face share, and once more with its metal's carbides, nitrides, oxides and phosphides free to grow and one atomic layer of the film within reach. Any carbon of its own can also become graphite, with no barrier, in a third such run, and in no other. In those three its own O, and its N except on a nitride, are crowded as its other fragments are. No other solid has a surface of its own, so the model can miss the growth of an oxide that ends a real window. The cycles ended sooner only where they repeated exactly, or were very slow to integrate. Any others are marked as still changing if their deposit varied by over 5% plus 0.005 atoms a nm² in the last 30, unless they swing. A swing's mean can depend on the time steps. The metal and each calculated compound of the film's two elements can grow, with no barrier to nucleation or to mixing, though a bare metal atom reaches a compound only through its pure solid, and one atomic layer of the earlier film can react in each cycle, or in the whole of a reactant's run by itself. Many windows rest on that depth. Si or B that nothing takes up stays adsorbed, so its dose limits itself by assumption. Bare foreign adatoms that are under 1e-20 a site name no solid, unless the face also holds islands of them, or bare carbon chains.", "crowding": "A fragment's binding weakens as in DFT's layers of it, or of one with the same two or more atoms other than H, and steeply beyond the densest, which a small cell can make too sharp for a large ligand. Any other, and NH3, is raised by the layer's spreading pressure times its van der Waals footprint, and if it's volatile by at most its binding. Any attraction in DFT's layers is left out, unless single atoms gather into islands. A gas with a calculated vapour pressure counts as volatile above 1e-4 Pa, a sharp switch that can itself start or stop the growth. Only this cycle's own layers lend their curves, so another cycle on this face may crowd the same fragment differently. A molecule that may lie on top of the layer takes almost no room, so one that evaporates slowly can pile up past a layer. A metal complex's saddle is raised as its reactants are, and any other by the mean of its two sides. There are no hydrogen bonds between unlike species, so NH3 and H2O are hindered too much. In 5678 of our rev-vdW-DF2 calculations of a fragment or a saddle in a layer of another, made after this rule was chosen, the mean rise was 0.52 eV, and 0.80 eV by this rule, whose mean error was 0.50 eV (77% of the rises' mean size). 40% of those layers were of O, CO, Cl or F, and 75% on pure metals. A full layer can jam, since a step's products need their whole size in it, which can give a false lack of growth. Growth can be very sensitive to those sizes: making one residue 7% smaller cut one cycle's a hundredfold, and giving fragments that differ only in H their own sizes, in place of one, moved some onsets by over 200 K, in several functionals alike. The model also assumes that H crowds only H, that bare metal atoms crowd only each other, that a co-reactant's own O, N, halogen, Si, B, Al or Zn species crowd only each other (but for O beside a halide or oxide precursor), and that all the rest crowd each other. In DFT's layers those groups do crowd each other. The assumption stands in for a real layer's defects and for reactions on top of it, so the groups' amounts can add up to more than a real face holds. One further run has a single group. Where a layer was calculated in two cells, and its lone fragment binds more strongly in the wider one than in the narrower, that gain is left out, as is any smaller repulsion."}, "checks_against_measurements": ["This model missed our pass mark against published processes (70% of each outcome right, and temperatures within 50 K, better than guessing their median and 75% in order). So did an earlier version, whose cases guided its changes. It ran at its own doses, on flat faces, and is fitted to no case, but wasn't built blind to any. Growth counted, self-limited or not, at any temperature that the paper tried, unless one foreign solid stayed favoured. The figures are rev-vdW-DF2's. Its new cases are too few for a pass. Of 6 processes that grew the metal, it grew it in 3, but all of those are just old cases with one more dose. In 6 that grew an oxide or a nitride, it grew no metal, but nothing else either. For 7 precursors, its temperatures of decomposition were a mean 219 K from the published ones (42% of the absolute temperature; +162 K with its sign), or 120 K (23%; +40 K) if their carbon can become graphite, against 85 K for guessing their median. Many of the published ones are only upper bounds, and one is disputed. On the old cases, which are no test of the changes, it grew the metal in 19 of the 24 that did (RPBE in 4, and rev-vdW-DF2 in 2 if every adsorbate crowds every other), and wrongly in 3 of the 11 that didn't. It was off by 78 K (16%; +58 K) in 18 lowest reported temperatures of growth, against 47 K for guessing, and by 267 K (50%; +255 K) in 8 of decomposition, or 126 K (24%; +37 K) with graphite, against 86 K. Temperatures outside 50 to 650 °C count as those ends, and without graphite 9 of the 15 precursors didn't decompose below 650 °C. Most of the processes that grew the metal burn the ligands of Ru, Rh or Ir, and none confirms the model's growth from a chloride, or of a silicide or an aluminide.", "Against the tabulated enthalpies of 26 whole reactions of 12 precursors (halides, carbonyls and RuO₄), for each molecule of precursor, the mean absolute error was 1.57 eV (47% of the mean size) in rev-vdW-DF2, 1.59 (47%) in r²SCAN+rVV10, 1.94 (57%) in optB88-vdW and 1.76 (52%) in RPBE. Every one was too far uphill in every method, so the methods' spread doesn't show this error. VASP repeated three of them in all but RPBE, and was a further 0.05 to 0.36 eV uphill (2% to 13% of the error). In rev-vdW-DF2, 93 differences between them of over 0.3 eV (5.1 on average) were 15% off, and 95% had the right sign. So rev-vdW-DF2 missed our pass mark (0.5 eV and 15%). For 3 that burn two precursors' ligands, the mean absolute error was 5.53 eV (8.9% of the mean size) in rev-vdW-DF2, 4.46 (7.1%) in r²SCAN+rVV10, 5.67 (9.1%) in optB88-vdW and 4.88 (7.8%) in RPBE. So rev-vdW-DF2 missed our pass mark (the same).", "Against 15 barriers of small molecules on Ru, Rh, Ir and NiAl, derived from measurements (three are those of functionals that match molecular beams, one of them RPBE), the mean absolute error was 0.41 eV (46% of the mean size) in rev-vdW-DF2, 0.50 (55%) in r²SCAN+rVV10, 0.35 (39%) in optB88-vdW and 0.16 (18%) in RPBE. On average rev-vdW-DF2 put the 7 from the gas 0.56 eV (77%) too low, the 5 splittings on the surface 0.29 eV (31%) too low and the 3 recombinations 0.28 eV (22%) too high. In rev-vdW-DF2, 29 differences between them of over 0.2 eV (0.87 on average) were 58% off, and 86% had the right sign. So rev-vdW-DF2 missed our pass mark (0.2 eV and 25%, with differences under 50% off and 85% right in sign). RPBE met it. Trends between faces are barely tested. No measured case had a halogen, a precursor or a large ligand, or was on Mo or a silicide.", "Against 9 binding energies of H, O and small molecules on Ru, Rh and Ir, derived from measurements, the mean absolute error was 0.33 eV (29% of the mean size) in rev-vdW-DF2, 0.49 (43%) in r²SCAN+rVV10, 0.33 (29%) in optB88-vdW and 0.29 (25%) in RPBE. In rev-vdW-DF2, all of them were too strong. RPBE's error is mostly that of NH₃ and two alkanes, which it binds too weakly or not at all. In rev-vdW-DF2, 7 differences between them of over 0.2 eV (0.61 on average) were 25% off, and 100% had the right sign. So rev-vdW-DF2 missed our pass mark (0.2 eV and 25%, with differences under 50% off and 85% right in sign). Trends between faces are barely tested. No measured case had a halogen, a precursor or a large ligand, or was on Mo or a compound."], "this_network": {"fragments": 74, "steps": {"with a saddle": 105, "left out for want of a value": 1}, "layers": 16, "left_out": ["Ni(CH3CH(CH2)NCHCHNCH(CH3)CH3)* → Ni* + CH3CH(CH2)NCHCHNCH(CH3)CH3*"]}, "how_steps_are_given": "Each functional's list is the reaction energy and the barrier (electronic, in eV), and log10 of the rate constant per second at 200, 300 and 400 °C. All are for the bare face, and count from reactants that lie apart, so crowding changes them. A rate is the constant times each reactant's coverage, and a landing's is for one site at its dose's pressure. The bonds and the prefactor are rev-vdW-DF2's, and the prefactor goes with the electronic barrier at 300 °C. The lists of fastest steps rank only scissions, chosen transfers and desorption, and not additions or most other reverse steps, which may be faster.", "cycle": {"simulation": "rev-vdW-DF2's at 275 °C", "outcome": "self-limited growth, off the film's composition, with solid C favoured", "its last cycle's balance for each Ni atom, to two figures, without traces but with side reactions, which an endless supply of gas can make huge": "Ni(iPr-dad)2(g) + 2 SiH3CH3(g) → NiSi2(s) + 0.53 iPr-dad(g) + 1.8 CH3CHCH2(g) + 1.4 CH2CCH2(g) + 0.12 C2H4(g) + 2.9 HCN(g) + 5.9 H2(g) + 0.95 CH4(g)", "route": "One closed route along that cycle's net flows, for one unit of NiSi2. Others run beside it, so its net reaction needn't be the balance.", "net": {"reaction": "Ni(iPr-dad)2(g) + 2 SiH3CH3(g) → NiSi2(s) + iPr-dad(g) + 5/3 CH3CHCH2(g) + CH2CCH2(g) + 2 HCN(g) + 6 H2(g)", "electronic energy, and free energy at 200, 300 and 400 °C with each gas at 1 bar, in eV": {"rev-vdW-DF2": [6.46, -0.63, -1.88, -3.14], "r²SCAN+rVV10": [7.22, 0.13, -1.12, -2.38], "optB88-vdW": [6.68, -0.41, -1.66, -2.92], "RPBE": [4.8, -2.29, -3.54, -4.8]}, "agreement": "The functionals agree on the sign at 300 °C, where they differ by up to 2.42 eV, or 118% of its mean size.", "by_other_methods": {"about": "Enthalpy at 298 K, partly from measurement. The gases and the solid's free atoms are in each method, in Gaussians, with rev-vdW-DF2's vibrations. The atoms condense by their elements' measured enthalpies of sublimation (CRC Handbook, 2000), and a compound forms from its elements in rev-vdW-DF2. It has no spin–orbit coupling, whose lowering of a heavy atom would put deposition further downhill. No rate or simulation uses it. Against the tabulated enthalpies of 12 reductions of gaseous halides and oxides by H₂, the mean absolute error was 0.46 eV (20% of the mean size) in ωB97M-V, 0.55 (23%) in ωB97M(2) and 0.35 (15%) in CCSD(T). So ωB97M-V missed our pass mark (0.5 eV and 15%). On the 26 reactions by which the slabs' methods were checked, the mean absolute error was 0.72 eV (21% of the mean size) in ωB97M-V, 0.85 (25%) in ωB97M(2) and 0.32 (9.4%) in CCSD(T). On the 3 that burn ligands, the mean absolute error was 1.68 eV (2.7% of the mean size) in ωB97M-V, 1.68 (2.7%) in ωB97M(2) and 0.32 (2.1%) in CCSD(T) (on the 1 that gave a value). No scored case had Rh or Ir. The double hybrid ωB97M(2) can break down on Ni and Co complexes: it gives 4.0 eV for Ni(CO)4 → Ni + 4 CO, over twice CCSD(T)'s 1.9. No scored case had Co.", "enthalpy_at_25_°C_eV": {"ωB97M-V": 5.0, "ωB97M(2)": 5.31}}}, "doses": [{"dose": "Ni(iPr-dad)2", "sum": "Ni(iPr-dad)2(g) + Si* → NiSi(s) + iPr-dad(g) + CH3CHCH2(g) + CH2CCH2(g) + 2 HCN(g) + 2 H2(g)", "steps": [{"step": "Ni(iPr-dad)2(g) → Ni(iPr-dad)2*", "rev-vdW-DF2": [-2.17, 0.0, 3.6, 3.6, 3.6], "r²SCAN+rVV10": [-2.9, 0.0, 3.6, 3.6, 3.6], "optB88-vdW": [-2.31, 0.0, 3.6, 3.6, 3.6], "RPBE": [0.31, 0.31, -6.8, -6.2, -5.7]}, {"step": "Ni(iPr-dad)2* → Ni(CH3CH(CH2)NCHCHNCH(CH3)CH3)(iPr-dad)* + H*", "rev-vdW-DF2": [-0.94, 0.95, 3.3, 4.9, 6.1], "r²SCAN+rVV10": [-0.75, 1.05, 2.3, 4.1, 5.4], "optB88-vdW": [-0.8, 1.01, 2.7, 4.4, 5.7], "RPBE": [-0.04, 0.89, 4.0, 5.5, 6.6], "bonds_at_the_saddle": "C–H 1.73 Å", "log10_prefactor": 13.3}, {"step": "Ni(CH3CH(CH2)NCHCHNCH(CH3)CH3)(iPr-dad)* → Ni(iPr-dad)* + CH3CH(CH2)NCHCHNCH(CH3)CH3*", "rev-vdW-DF2": [-0.7, 0.34, 10.0, 10.7, 11.2], "r²SCAN+rVV10": [-0.8, 0.44, 9.0, 9.8, 10.4], "optB88-vdW": [-0.5, 0.32, 10.3, 10.9, 11.4], "RPBE": [-0.93, 0.1, 12.6, 12.8, 13.0], "bonds_at_the_saddle": "Ni–N 3.01 Å", "log10_prefactor": 13.7}, {"step": "Ni(iPr-dad)* → Ni* + iPr-dad*", "rev-vdW-DF2": [0.12, 0.51, 7.6, 8.6, 9.3], "r²SCAN+rVV10": [0.15, 0.66, 6.0, 7.3, 8.2], "optB88-vdW": [0.07, 0.36, 9.1, 9.8, 10.3], "RPBE": [0.19, 0.19, 10.8, 11.2, 11.5], "bonds_at_the_saddle": "Ni–C 2.92 Å", "log10_prefactor": 13.0}, {"step": "CH3CH(CH2)NCHCHNCH(CH3)CH3* → CH3CH(CH3)NCHCHNC(CH2)CH3* + H*", "rev-vdW-DF2": [-0.37, 0.68, 6.7, 7.7, 8.4], "r²SCAN+rVV10": [-0.46, 0.56, 7.9, 8.7, 9.3], "optB88-vdW": [-0.23, 0.88, 4.6, 6.0, 6.9], "RPBE": [0.0, 1.08, 2.4, 4.1, 5.4], "bonds_at_the_saddle": "C–H 1.59 Å", "log10_prefactor": 13.7}, {"step": "iPr-dad* → iPr-dad(g)", "rev-vdW-DF2": [2.68, 2.68, -7.9, -3.1, 0.3], "r²SCAN+rVV10": [3.12, 3.12, -12.6, -7.0, -3.0], "optB88-vdW": [2.63, 2.63, -7.4, -2.7, 0.6], "RPBE": [0.35, 0.35, 13.0, 13.1, 13.1], "log10_prefactor": 20.4}, {"step": "CH3CH(CH3)NCHCHNC(CH2)CH3* → CH3CH(CH3)NCHCNC(CH2)CH3* + H*", "rev-vdW-DF2": [0.28, 0.87, 6.7, 8.1, 9.1], "r²SCAN+rVV10": [0.37, 0.99, 5.3, 7.0, 8.2], "optB88-vdW": [0.2, 0.81, 7.2, 8.6, 9.5], "RPBE": [-0.32, 0.27, 13.0, 13.1, 13.1], "bonds_at_the_saddle": "C–H 1.50 Å", "log10_prefactor": 15.7}, {"step": "CH3CH(CH3)NCHCNC(CH2)CH3* → CH3CH(CH2)NCHCNC(CH2)CH3* + H*", "rev-vdW-DF2": [0.44, 0.84, 4.1, 5.4, 6.4], "r²SCAN+rVV10": [0.38, 0.79, 4.7, 5.9, 6.7], "optB88-vdW": [0.63, 1.06, 1.7, 3.4, 4.7], "RPBE": [1.05, 1.42, -2.1, 0.3, 2.0], "bonds_at_the_saddle": "C–H 1.64 Å", "log10_prefactor": 12.8}, {"step": "CH3CH(CH2)NCHCNC(CH2)CH3* → CH3C(CH2)NCCHN* + CH3CHCH2*", "rev-vdW-DF2": [-0.38, 1.19, 2.1, 4.3, 5.8], "r²SCAN+rVV10": [-0.41, 1.2, 2.1, 4.2, 5.8], "optB88-vdW": [-0.46, 1.1, 3.1, 5.1, 6.5], "RPBE": [-0.77, 1.05, 3.6, 5.5, 6.9], "bonds_at_the_saddle": "N–C 2.20 Å", "log10_prefactor": 14.8}, {"step": "CH3C(CH2)NCCHN* → CH2C(CH2)NCCHN* + H*", "rev-vdW-DF2": [0.24, 0.72, 6.0, 7.2, 8.0], "r²SCAN+rVV10": [0.22, 0.69, 6.4, 7.5, 8.2], "optB88-vdW": [0.3, 0.81, 5.1, 6.4, 7.3], "RPBE": [0.36, 0.86, 4.6, 6.0, 6.9], "bonds_at_the_saddle": "C–H 1.61 Å", "log10_prefactor": 13.5}, {"step": "CH2C(CH2)NCCHN* → CH2C(CH2)NC* + HCN*", "rev-vdW-DF2": [0.23, 1.15, 2.3, 4.4, 5.8], "r²SCAN+rVV10": [0.15, 1.18, 2.0, 4.1, 5.6], "optB88-vdW": [0.29, 1.23, 1.5, 3.7, 5.3], "RPBE": [0.19, 1.16, 2.2, 4.3, 5.8], "bonds_at_the_saddle": "C–C 1.93 Å", "log10_prefactor": 14.5}, {"step": "CH2C(CH2)NC* → CH2CCH2* + CN*", "rev-vdW-DF2": [0.07, 1.39, -0.2, 2.3, 4.0], "r²SCAN+rVV10": [-0.02, 1.46, -1.0, 1.6, 3.5], "optB88-vdW": [0.11, 1.32, 0.5, 2.9, 4.5], "RPBE": [0.05, 1.3, 0.7, 3.1, 4.7], "bonds_at_the_saddle": "N–C 2.20 Å", "log10_prefactor": 14.5}, {"step": "CH3CHCH2* → CH3CHCH2(g)", "rev-vdW-DF2": [1.38, 1.38, 3.0, 5.4, 7.0], "r²SCAN+rVV10": [1.55, 1.55, 1.2, 3.9, 5.8], "optB88-vdW": [1.37, 1.37, 3.1, 5.5, 7.1], "RPBE": [0.62, 0.62, 11.1, 12.1, 12.7], "log10_prefactor": 17.5}, {"step": "CH2CCH2* → CH2CCH2(g)", "rev-vdW-DF2": [1.75, 1.75, -0.7, 2.4, 4.6], "r²SCAN+rVV10": [1.97, 1.97, -3.0, 0.5, 2.9], "optB88-vdW": [1.63, 1.63, 0.6, 3.5, 5.5], "RPBE": [0.88, 0.88, 8.6, 10.1, 11.1], "log10_prefactor": 17.8}, {"step": "CN* + H* → HCN*", "rev-vdW-DF2": [0.21, 0.71, 5.7, 7.1, 8.0], "r²SCAN+rVV10": [0.29, 0.7, 5.9, 7.2, 8.1], "optB88-vdW": [0.2, 0.74, 5.4, 6.8, 7.8], "RPBE": [0.25, 0.76, 5.3, 6.7, 7.7], "bonds_at_the_saddle": "C–H 1.58 Å", "log10_prefactor": 13.3}, {"step": "HCN* → HCN(g)", "times": "2", "rev-vdW-DF2": [1.32, 1.32, 2.8, 5.1, 6.8], "r²SCAN+rVV10": [1.52, 1.52, 0.7, 3.4, 5.3], "optB88-vdW": [1.23, 1.23, 3.7, 5.9, 7.4], "RPBE": [0.69, 0.69, 9.5, 10.6, 11.5], "log10_prefactor": 16.7}, {"step": "2 H* → H2*", "times": "2", "rev-vdW-DF2": [-0.04, 0.4, 9.3, 10.1, 10.7], "r²SCAN+rVV10": [-0.05, 0.37, 9.7, 10.4, 10.9], "optB88-vdW": [-0.09, 0.4, 9.4, 10.2, 10.7], "RPBE": [-0.01, 0.47, 8.7, 9.6, 10.2], "bonds_at_the_saddle": "H–H 1.59 Å", "log10_prefactor": 13.7}, {"step": "H2* → H2(g)", "times": "2", "rev-vdW-DF2": [0.58, 0.58, 9.0, 9.9, 10.6], "r²SCAN+rVV10": [0.73, 0.73, 7.4, 8.6, 9.5], "optB88-vdW": [0.52, 0.52, 9.7, 10.5, 11.1], "RPBE": [0.37, 0.37, 11.2, 11.7, 12.1], "log10_prefactor": 15.0}, {"step": "Ni* → Ni(s)", "reaction_energy_eV": {"rev-vdW-DF2": -0.06, "r²SCAN+rVV10": -0.2, "optB88-vdW": -0.02, "RPBE": 0.08}}, {"step": "1/2 Ni(s) + Si* → 1/2 NiSi2(s)", "times": "2", "reaction_energy_eV": {"rev-vdW-DF2": -0.05, "r²SCAN+rVV10": -0.16, "optB88-vdW": -0.03, "RPBE": 0.04}}, {"step": "NiSi2(s) → NiSi(s) + Si*", "reaction_energy_eV": {"rev-vdW-DF2": -0.44, "r²SCAN+rVV10": -0.28, "optB88-vdW": -0.45, "RPBE": -0.49}}]}, {"dose": "SiH3CH3", "sum": "NiSi(s) + 2 SiH3CH3(g) → NiSi2(s) + 2/3 CH3CHCH2(g) + 4 H2(g) + Si*", "steps": [{"step": "SiH3CH3(g) → SiH3CH3*", "times": "2", "rev-vdW-DF2": [-1.8, 0.0, 5.1, 5.0, 5.0], "r²SCAN+rVV10": [-2.1, 0.0, 5.1, 5.0, 5.0], "optB88-vdW": [-1.67, 0.0, 5.1, 5.0, 5.0], "RPBE": [-1.05, 0.0, 5.1, 5.0, 5.0]}, {"step": "SiH3CH3* → SiH2CH3* + H*", "times": "2", "rev-vdW-DF2": [-0.46, 0.19, 11.5, 11.9, 12.1], "r²SCAN+rVV10": [-0.55, 0.22, 11.2, 11.6, 11.8], "optB88-vdW": [-0.32, 0.21, 11.3, 11.6, 11.9], "RPBE": [-0.39, 0.17, 11.7, 12.0, 12.2], "bonds_at_the_saddle": "Si–H 2.19 Å", "log10_prefactor": 13.5}, {"step": "SiH2CH3* → SiHCH3* + H*", "times": "2", "rev-vdW-DF2": [0.37, 0.37, 9.8, 10.5, 11.0], "r²SCAN+rVV10": [0.42, 0.42, 9.3, 10.1, 10.6], "optB88-vdW": [0.39, 0.39, 9.5, 10.3, 10.7], "RPBE": [0.34, 0.34, 10.1, 10.7, 11.1], "bonds_at_the_saddle": "Si–H 2.38 Å", "log10_prefactor": 13.7}, {"step": "SiHCH3* → SiCH3* + H*", "times": "2", "rev-vdW-DF2": [0.05, 0.3, 10.7, 11.2, 11.6], "r²SCAN+rVV10": [0.06, 0.33, 10.3, 10.9, 11.3], "optB88-vdW": [0.08, 0.33, 10.4, 10.9, 11.3], "RPBE": [-0.04, 0.27, 11.0, 11.5, 11.8], "bonds_at_the_saddle": "Si–H 2.33 Å", "log10_prefactor": 13.8}, {"step": "SiCH3* → CH3* + Si*", "times": "2", "rev-vdW-DF2": [0.39, 0.92, 3.4, 5.0, 6.2], "r²SCAN+rVV10": [0.52, 1.13, 1.1, 3.2, 4.6], "optB88-vdW": [0.4, 0.92, 3.4, 5.1, 6.2], "RPBE": [0.49, 0.94, 3.1, 4.9, 6.0], "bonds_at_the_saddle": "C–Si 2.45 Å", "log10_prefactor": 13.1}, {"step": "NiSi(s) + Si* → NiSi2(s)", "reaction_energy_eV": {"rev-vdW-DF2": 0.44, "r²SCAN+rVV10": 0.28, "optB88-vdW": 0.45, "RPBE": 0.49}}, {"step": "CH3* → CH2* + H*", "times": "2", "rev-vdW-DF2": [0.46, 0.73, 6.5, 7.7, 8.5], "r²SCAN+rVV10": [0.48, 0.77, 6.1, 7.3, 8.2], "optB88-vdW": [0.49, 0.74, 6.4, 7.6, 8.5], "RPBE": [0.47, 0.78, 6.0, 7.2, 8.1], "bonds_at_the_saddle": "C–H 2.14 Å", "log10_prefactor": 14.1}, {"step": "CH2* → CH* + H*", "times": "2/3", "rev-vdW-DF2": [0.26, 0.86, 5.1, 6.5, 7.5], "r²SCAN+rVV10": [0.25, 0.89, 4.8, 6.3, 7.3], "optB88-vdW": [0.33, 0.93, 4.4, 5.9, 7.0], "RPBE": [0.42, 0.95, 4.2, 5.8, 6.9], "bonds_at_the_saddle": "C–H 1.88 Å", "log10_prefactor": 14.1}, {"step": "CH2* + CH* → CH2CH*", "times": "2/3", "rev-vdW-DF2": [-0.8, 0.51, 7.7, 8.6, 9.3], "r²SCAN+rVV10": [-0.75, 0.51, 7.7, 8.6, 9.3], "optB88-vdW": [-0.81, 0.59, 6.8, 7.9, 8.7], "RPBE": [-0.92, 0.5, 7.8, 8.7, 9.3], "bonds_at_the_saddle": "C–C 2.05 Å", "log10_prefactor": 13.1}, {"step": "CH2CH* + CH2* → CH2CHCH2*", "times": "2/3", "rev-vdW-DF2": [-0.84, 0.37, 8.8, 9.5, 10.0], "r²SCAN+rVV10": [-0.72, 0.46, 7.8, 8.7, 9.3], "optB88-vdW": [-0.83, 0.45, 7.9, 8.8, 9.4], "RPBE": [-0.9, 0.42, 8.2, 9.0, 9.6], "bonds_at_the_saddle": "C–C 2.10 Å", "log10_prefactor": 12.7}, {"step": "CH2CHCH2* + H* → CH3CHCH2*", "times": "2/3", "rev-vdW-DF2": [-0.22, 0.45, 8.0, 8.8, 9.4], "r²SCAN+rVV10": [-0.21, 0.44, 8.2, 9.0, 9.6], "optB88-vdW": [-0.3, 0.48, 7.7, 8.6, 9.2], "RPBE": [-0.34, 0.48, 7.7, 8.6, 9.2], "bonds_at_the_saddle": "C–H 1.58 Å", "log10_prefactor": 12.8}, {"step": "CH3CHCH2* → CH3CHCH2(g)", "times": "2/3", "values": "as above"}, {"step": "2 H* → H2*", "times": "4", "values": "as above"}, {"step": "H2* → H2(g)", "times": "4", "values": "as above"}]}]}, "competing_reactions": {"fastest_steps_of_each_reactant_and_ligand": {"Ni(iPr-dad)2*": [{"step": "Ni(iPr-dad)2* → Ni(CH3CH(CH2)NCHCHNCH(CH3)CH3)(iPr-dad)* + H*", "values": "as above"}, {"step": "Ni(iPr-dad)2* → Ni(iPr-dad)* + iPr-dad*", "rev-vdW-DF2": [-2.4, 1.0, 1.7, 3.7, 5.0], "r²SCAN+rVV10": [-2.36, 1.15, 0.1, 2.4, 3.9], "optB88-vdW": [-2.04, 0.97, 2.0, 3.9, 5.2], "RPBE": [-1.59, 1.26, -1.1, 1.3, 3.0], "bonds_at_the_saddle": "Ni–N 2.58 Å", "log10_prefactor": 12.4}, {"step": "Ni(iPr-dad)2* → Ni(iPr-dad)2(g)", "rev-vdW-DF2": [2.17, 2.17, -3.0, 1.0, 3.8], "r²SCAN+rVV10": [2.9, 2.9, -10.8, -5.4, -1.7], "optB88-vdW": [2.31, 2.31, -4.5, -0.2, 2.7], "RPBE": [-0.31, 0.0, 13.0, 13.1, 13.1], "log10_prefactor": 20.1}], "SiH3CH3*": [{"step": "SiH3CH3* → SiH2CH3* + H*", "values": "as above"}, {"step": "SiH3CH3* → SiH3* + CH3*", "rev-vdW-DF2": [-0.04, 0.93, 3.2, 4.8, 6.0], "r²SCAN+rVV10": [-0.16, 0.93, 3.1, 4.8, 6.0], "optB88-vdW": [0.1, 0.99, 2.5, 4.3, 5.5], "RPBE": [0.16, 1.12, 1.2, 3.2, 4.6], "bonds_at_the_saddle": "C–Si 3.36 Å", "log10_prefactor": 13.0}, {"step": "SiH3CH3* → SiH3CH3(g)", "rev-vdW-DF2": [1.8, 1.8, -2.4, 0.9, 3.1], "r²SCAN+rVV10": [2.1, 2.1, -5.6, -1.8, 0.9], "optB88-vdW": [1.67, 1.67, -1.0, 2.0, 4.1], "RPBE": [1.05, 1.05, 5.6, 7.5, 8.7], "log10_prefactor": 16.7}], "iPr-dad*": [{"step": "iPr-dad* → CH3CH(CH2)NCHCHNCH(CH3)CH3* + H*", "rev-vdW-DF2": [0.76, 1.18, 0.9, 2.9, 4.3], "r²SCAN+rVV10": [0.81, 1.36, -1.0, 1.3, 2.9], "optB88-vdW": [0.74, 1.15, 1.2, 3.1, 4.5], "RPBE": [0.62, 1.18, 0.9, 2.9, 4.3], "bonds_at_the_saddle": "C–H 1.66 Å", "log10_prefactor": 13.2}, {"step": "iPr-dad* → iPr-dad(g)", "values": "as above"}]}, "the_precursor_alone": {"about": "One dose and purge of the precursor on the clean face at 400 °C, in rev-vdW-DF2's simulation.", "gases_given_off_less_taken_up_per_nm2": {"H2(g)": 11, "HCN(g)": 5.1, "Ni(iPr-dad)2(g)": -1.7, "CH3CHCH2(g)": 1.4, "CH2CCH2(g)": 1.3, "iPr-dad(g)": 0.88, "C2H2(g)": 0.14}, "left_on_each_nm2": {"C2*": 3.5, "Ni*": 0.1}, "one_of_its_routes": "12/7 Ni2Si(s) + Ni(iPr-dad)2(g) → 1/7 Ni31Si12(s) + 2 iPr-dad(g)", "steps": [{"step": "Ni(iPr-dad)2(g) → Ni(iPr-dad)2*", "values": "as above"}, {"step": "Ni(iPr-dad)2* → Ni(iPr-dad)* + iPr-dad*", "values": "as above"}, {"step": "Ni(iPr-dad)* → Ni* + iPr-dad*", "values": "as above"}, {"step": "iPr-dad* → iPr-dad(g)", "times": "2", "values": "as above"}, {"step": "Ni* → Ni(s)", "values": "as above"}, {"step": "31/7 Ni2Si(s) → 2/7 Ni31Si12(s) + Si*", "times": "0.3871", "reaction_energy_eV": {"rev-vdW-DF2": 0.79, "r²SCAN+rVV10": 0.94, "optB88-vdW": 0.69, "RPBE": 0.68}}, {"step": "Ni(s) + Si* → NiSi(s)", "reaction_energy_eV": {"rev-vdW-DF2": -0.54, "r²SCAN+rVV10": -0.59, "optB88-vdW": -0.5, "RPBE": -0.42}}, {"step": "31/19 NiSi(s) → 1/19 Ni31Si12(s) + Si*", "times": "0.6129", "reaction_energy_eV": {"rev-vdW-DF2": 0.09, "r²SCAN+rVV10": 0.13, "optB88-vdW": 0.09, "RPBE": -0.04}}]}, "by_thermodynamics": {"about": "Each reactant's most favourable overall reaction by itself or with the film, whatever its rate, among the calculated solids and this network's gases, by rev-vdW-DF2's free energy at 300 °C.", "Ni(iPr-dad)2": {"reaction": "15 Ni2Si(s) + Ni(iPr-dad)2(g) → Ni31Si12(s) + Si3N4(s) + 8 C(s) + 8 CH4(g)", "electronic energy, and free energy at 200, 300 and 400 °C with each gas at 1 bar, in eV": {"rev-vdW-DF2": [-9.31, -14.12, -14.98, -15.81], "r²SCAN+rVV10": [-10.13, -14.93, -15.79, -16.63], "optB88-vdW": [-10.22, -15.02, -15.88, -16.72], "RPBE": [-8.78, -13.59, -14.44, -15.28]}, "agreement": "The functionals agree on the sign at 300 °C, where they differ by up to 1.44 eV, or 9% of its mean size."}, "SiH3CH3": {"reaction": "SiH3CH3(g) → SiC(s) + 3 H2(g)", "electronic energy, and free energy at 200, 300 and 400 °C with each gas at 1 bar, in eV": {"rev-vdW-DF2": [-0.01, -1.2, -1.38, -1.57], "r²SCAN+rVV10": [0.08, -1.11, -1.29, -1.48], "optB88-vdW": [0.03, -1.17, -1.35, -1.53], "RPBE": [0.6, -0.59, -0.77, -0.96]}, "agreement": "The functionals agree on the sign at 300 °C, where they differ by up to 0.61 eV, or 51% of its mean size."}}, "decomposition_in_the_gas": {"method": "Single points in Gaussian bases in our DFT code, on PBE0-D3(BJ) structures, for the single steps that a search with the learned potential OrbMol-v2 found likeliest. Saddles have transition-state theory's rates, and bonds that break without one a ceiling, from rejoining at every collision. The rates are for 10 Pa of the vapour in 100 Pa of N2, and are forward ones alone, so less is lost where the products rejoin. Surfaces, chains and routes of several steps aren't counted, and can be far faster. Against 5 measured rates of silanes' and aluminium alkyls' eliminations at high pressure, the rates were off by a mean factor of 18.1 in ωB97M-V, 19.8 in PBE0-D3(BJ) and 86.0 in r²SCAN-D4. As free-energy barriers, in ωB97M-V, 8 differences between them of over 0.2 eV (0.68 on average) were 29% off, and 100% had the right sign. So ωB97M-V missed our pass mark (tenfold, with differences under 50% off and 85% right in sign). No transition metal's rate was checked, nor the slowing at low pressure. These rates aren't in the simulation.", "Ni(iPr-dad)2": {"fastest_at_400_°C": "Ni(iPr-dad)2 → Ni(iPr-dad) + iPr-dad", "doubts": ["Some of these results are doubtful; see the notes after them."], "log10 of a ceiling on the calculated channels' forward rate per second at 200, 300 and 400 °C": {"ωB97M-V": [-4.8, -0.2, 3.0], "PBE0-D3(BJ)": [-4.6, -0.4, 2.6], "r²SCAN-D4": [-3.1, 0.8, 3.5], "ωB97M(2)": [-3.0, 1.3, 4.3]}, "notes_on_the_results": {"doubts": ["The fastest channel, Ni(iPr-dad)2 → Ni(iPr-dad) + iPr-dad, needs a change of spin, so its real rate may be lower by many powers of ten."]}}, "SiH3CH3": {"fastest_at_400_°C": "SiH3CH3 → SiHCH3 + H2", "doubts": ["This molecule is one of the check's. At 915 °C and high pressure, ωB97M-V's rate for single molecules is 1.8 times too slow."], "log10 of the calculated channels' forward rate per second at 200, 300 and 400 °C": {"ωB97M-V": [-14.1, -9.2, -5.7], "PBE0-D3(BJ)": [-12.9, -8.2, -4.9], "r²SCAN-D4": [-12.6, -7.9, -4.7], "ωB97M(2)": [-15.1, -10.0, -6.4], "CCSD(T)": [-14.6, -9.5, -6.0]}}}}, "simulated_growth": {"about": "Simulated every 25 °C. Growth is the metal's atoms a nm² in the last cycle, and counts from 0.15. It's unlimited, as in chemical vapour deposition, if it's over 30 or if a dose of the precursor by itself still deposits over a quarter as much after 200 to 1,900 s of it, on the shared steps, which lack any traps or routes that this cycle's add. That deposit may then still be changing, by tenfold or more. What one reactant deposits otherwise is named at about that share, and etching is a net loss of the metal. Such rates assume an endless supply of gas. Self-limited growth needn't be saturated, since the cycle may clear the residues that stop a reactant by itself. A window is where growth is self-limited, the metal's share of the deposit is within 9 at.% of the film's, the precursor doesn't go on depositing with its residues, and no foreign solid is named. One is named only if it's favoured at the end of every dose (in unlimited growth, of the precursor's), among the elements and the incomplete set of compounds, nearly all binary, that were calculated. The face also has to hold over one atom a nm² of each of its foreign elements, even if only in whole ligands, so a solid may be favoured within a window too. Of several, the one that gains most for each of its atoms is named, though another may be more stable. Where the cycles swing, and no solid passes that test in all of them, one that passes it in over half of them is named. Wherever growth passed those tests as self-limited, up to five cycles were also run with the precursor's dose 100 times as long, and likewise with that of any co-reactant with Al or Zn. The precursor's part of a deposit is its metal, and that co-reactant's is all the rest. Unless that part was then under 4.5 atoms a nm², or under 7.5 times the usual growth, whole runs followed with the dose 10 and 100 times as long, and one that swings gives its mean. A rise from one length to the next is steep if each usual dose's length adds over 0.15 atoms a nm², and over a quarter of the usual growth. Growth doesn't count as self-limited where that part passes 45 atoms a nm² (80 for the precursor on a metal, with a co-reactant of Si or B, or with one of Al or Zn where the precursor alone deposits under 0.15) with or after a steep rise, even if it then levels off. Where the hundredfold dose gave under 45, but over 13.5 and over 22.5 times the usual growth, a dose 1,000 times as long was run too, which counts only if its own rise is steep. All those runs start from the clean face, which a longer dose can poison sooner, so a rise can be missed. The amounts are given up to 400 °C, and not for the further runs. All four functionals put every checked deposition from a halide, a carbonyl or RuO4 too far uphill, by about half of its enthalpy's mean size, so a lack of growth, or etching, may be false even where they agree.", "doubt": "Any metal from the precursor by itself grows at this compound face's rates, though it would soon cover the face, so such growth may be false. At 250 to 275 °C in optB88-vdW the deposit rises in step with the precursor's dose, though the precursor alone deposits almost nothing. That run has only the shared steps, and may crowd the precursor's own O, N or Si differently, so either result may be false. The precursor's carbon has no sink in the model's main runs, so any that stays shuts the face, and limits the growth by assumption. A lack of deposition by the precursor alone, or a window's upper end, is therefore no sign that it's stable. In the other limit, if its carbon can also become graphite with no barrier, which may be too easy, the precursor alone first goes on depositing at 225 °C in rev-vdW-DF2. Only bare C atoms and chains become graphite, so any other fragments can jam the face, and delay that by over 100 K. Growth counts as self-limited at 325 to 650 °C in r²SCAN+rVV10; 225 °C in optB88-vdW, though it's unlimited at a lower temperature. Only thresholds tell the two apart, so it may still rise in step with the dose. At 225 °C in optB88-vdW the cycles don't settle, but swing, and their mean is given. Such swings need the model's uniform layer, and may not be real. Near or below the simulated amounts of Si*, DFT's layers rebuild the face or react, so their saturation is unsure, and a real face may go on reacting.", "rev-vdW-DF2": {"outcomes": {"50 to 175 °C": "no growth of Ni2Si, with solid C favoured", "200 °C": "self-limited growth, off the film's composition, with solid C favoured", "225 to 250 °C": "self-limited growth, off the film's composition, with solid C favoured; the precursor by itself deposits more if its residues can form Ni3C (which is unstable to its elements at 300 °C, and so stands for an impure film)", "275 to 325 °C": "self-limited growth, off the film's composition, with solid C favoured", "350 to 600 °C": "no growth of Ni2Si, with solid C favoured", "625 to 650 °C": "no growth of Ni2Si, with solid SiC favoured"}, "°C": [100, 150, 200, 250, 300, 350, 400], "Ni in a cycle": [0, 0, 0.19, 1.3, 3.0, 0, 0], "Si in a cycle": [0.0063, 0, 0.38, 2.5, 5.9, 0, 0], "Ni from the precursor alone, with no sink for its carbon": [0, 0.0087, 0.014, 0.0081, 0, 0, 0], "the same if its residues can form solids": [0, 0.0087, 0.015, 0.81, 0, 0, 0], "Ni from the precursor alone, if its residues can form solids, and its carbon graphite, with no barrier": [0, 0.0087, 0.014, 1.5, 6.4, 20, 46], "atoms a nm² in a cycle with longer doses of Ni(iPr-dad)2": {"225 °C": {"times as long": [1, 10, 100], "Ni": [0.76, 1.8, 6.7], "Si": [1.5, 3.5, 13]}, "250 °C": {"times as long": [1, 10, 100, 1000], "Ni": [1.3, 5.1, 36, 150], "Si": [2.5, 10, 72, 300]}, "275 °C": {"times as long": [1, 10, 100], "Ni": [2.1, 15, 37], "Si": [4.2, 30, 74]}}, "still_changing_in_the_last_cycle": "125 and 500 to 550 °C", "earlier_cycles_that_did_grow_where_the_last_doesn't,_if_ten_or_more": {"350 °C": 12}, "C left in broken ligands by its first dose": [6.0, 10, 10, 5.5, 4.2, 8.7, 7.0], "at_175_°C_where_the_cycles_give_no_growth": {"left_on_each_nm2": {"Si*": 15, "CH2C(CH2)NC*": 2.2, "CH2CN*": 1.2, "C2*": 0.14}, "most_limiting_step": "HCN* → HCN(g), in the dose and purge of Ni(iPr-dad)2. Its barrier on the bare face is 1.32 eV. Made ten times faster both ways, it raises the growth a few cycles later from 0.015 to 0.042, the most of 25 tried that pile up no residue. Over the last 20 of 200 more cycles the mean growth is 0.033 with that haste, and 0.015 without."}}, "r²SCAN+rVV10": {"outcomes": {"50 to 75 °C": "no growth of Ni2Si, with solid SiC favoured", "100 to 225 °C": "no growth of Ni2Si, with solid C favoured", "250 °C": "self-limited growth, off the film's composition, with solid C favoured", "275 °C": "unlimited growth, off the film's composition, with solid C favoured", "300 °C": "unlimited growth, off the film's composition, with solid C favoured; the precursor by itself deposits more if its residues can form Ni3C (which is unstable to its elements at 300 °C, and so stands for an impure film)", "325 to 625 °C": "self-limited growth, off the film's composition, with solid C favoured", "650 °C": "self-limited growth, off the film's composition, with solid C favoured; the precursor by itself deposits more if its residues can form Ni3C (which is unstable to its elements at 300 °C, and so stands for an impure film)"}, "°C": [100, 150, 200, 250, 300, 350, 400], "Ni in a cycle": [0, 0, 0, 0.61, 2.8, 5.0, 3.2], "Si in a cycle": [0, 0, 0.0099, 1.2, 5.6, 10, 6.5], "Ni from the precursor alone, with no sink for its carbon": [0, 0, 0, 0.13, 2.1, 0, 0], "the same if its residues can form solids": [0, 0, 0, 0.13, 2.6, 0, 0], "Ni from the precursor alone, if its residues can form solids, and its carbon graphite, with no barrier": [0, 0, 0, 0.16, 3.5, 20, 230], "C left in broken ligands by its first dose": [5.9, 11, 13, 12, 7.6, 11, 15], "at_225_°C_where_the_cycles_give_no_growth": {"left_on_each_nm2": {"Si*": 16, "CH2C(CH2)NC*": 2.5, "CH2CN*": 0.88, "C2*": 0.13}, "most_limiting_step": "CH2C(CH2)NC* → CH2CCH2* + CN*, in the dose and purge of SiH3CH3. Its barrier on the bare face is 1.46 eV. Made ten times faster both ways, it raises the growth a few cycles later from 0.07 to 0.27, the most of 33 tried that pile up no residue. Over the last 20 of 200 more cycles the mean growth is 0.22 with that haste, and 0.07 without."}}, "optB88-vdW": {"outcomes": {"50 to 175 °C": "no growth of Ni2Si, with solid C favoured", "200 °C": "unlimited growth, off the film's composition, with solid C favoured", "225 °C": "self-limited growth, off the film's composition, with solid C favoured", "250 °C": "growth, off the film's composition, with solid C favoured; the deposit rises steeply with a longer dose of Ni(iPr-dad)2, to several layers", "275 °C": "growth, off the film's composition, with solid C favoured; a dose converts or removes nearly all of the main solid within reach, so the amounts may depend on that assumed depth; the deposit rises steeply with a longer dose of Ni(iPr-dad)2, to several layers", "300 °C": "unlimited growth, off the film's composition, with solid C favoured; a dose converts or removes nearly all of the main solid within reach, so the amounts may depend on that assumed depth", "325 to 400 °C": "unlimited growth, off the film's composition, with solid C favoured", "425 to 525 °C": "unlimited growth, off the film's composition, with solid C favoured; the precursor by itself deposits more if its residues can form Ni3C (which is unstable to its elements at 300 °C, and so stands for an impure film)", "550 to 575 °C": "unlimited growth, off the film's composition, with solid C favoured", "600 to 650 °C": "unlimited growth, off the film's composition, with solid C favoured; the precursor by itself deposits more if its residues can form Ni3C (which is unstable to its elements at 300 °C, and so stands for an impure film)"}, "°C": [100, 150, 200, 250, 300, 350, 400], "Ni in a cycle": [0, 0, 0.23, 3.6, 42, 160, 250], "Si in a cycle": [0, 0, 0.45, 7.2, 85, 330, 500], "Ni from the precursor alone, with no sink for its carbon": [0.0063, 0, 0.29, 0, 0, 160, 250], "Ni from the precursor alone, if its residues can form solids, and its carbon graphite, with no barrier": [0.0063, 0, 0.21, 0, 0, 180, 350], "atoms a nm² in a cycle with longer doses of Ni(iPr-dad)2": {"225 °C": {"times as long": [1, 10, 100], "Ni": [0.93, 1.2, 5.9], "Si": [1.9, 2.4, 12]}, "250 °C": {"times as long": [1, 10, 100], "Ni": [3.6, 24, 210], "Si": [7.2, 49, 420]}, "275 °C": {"times as long": [1, 10, 100], "Ni": [13, 120, 990], "Si": [26, 230, 2000]}}, "still_changing_in_the_last_cycle": "75 and 175 °C", "earlier_cycles_that_did_grow_where_the_last_doesn't,_if_ten_or_more": {"175 °C": 13}, "where_the_layer_swings_from_cycle_to_cycle_so_that_the_last_ones'_mean_is_given": "225 °C", "C left in broken ligands by its first dose": [5.6, 11, 11, 8.3, 3.6, 2.5, 2.7], "at_175_°C_where_the_cycles_give_no_growth": {"left_on_each_nm2": {"Si*": 15, "CH2CN*": 4.7, "CH2C(CH2)NC*": 0.12, "CN*": 0.051}, "most_limiting_step": "HCN* → HCN(g), in the dose and purge of SiH3CH3. Its barrier on the bare face is 1.23 eV. Made ten times faster both ways, it raises the growth a few cycles later from 0.014 to 0.041, the most of 27 tried that pile up no residue. Over the last 20 of 200 more cycles the mean growth is 0.078 with that haste, and 0.013 without."}}, "RPBE": {"outcomes": {"50 to 225 °C": "no growth of Ni2Si", "250 to 650 °C": "no growth of Ni2Si, with solid C favoured"}, "°C": [100, 150, 200, 250, 300, 350, 400], "Ni in a cycle": [0, 0, 0, 0, 0, 0, 0], "Si in a cycle": [0, 0, 0, 0, 0, 0, 0], "Ni from the precursor alone, with no sink for its carbon": [0, 0, 0, 0, 0, 0, 0], "Ni from the precursor alone, if its residues can form solids, and its carbon graphite, with no barrier": [0, 0, 0, 0, 0, 0, 0], "C left in broken ligands by its first dose": [0, 0, 0, 0, 0, 0, 0], "at_400_°C_where_the_cycles_give_no_growth": {"left_on_each_nm2": {"Si*": 16, "C2*": 2.0}}}, "rev-vdW-DF2, if every adsorbate crowds every other": {"50 to 175 °C": "no growth of Ni2Si", "200 °C": "no growth of Ni2Si, with solid Si3N4 favoured", "225 °C": "no growth of Ni2Si, with solid C favoured", "250 to 325 °C": "no growth of Ni2Si", "350 °C": "no growth of Ni2Si; the precursor by itself deposits more if its residues can form Ni3C (which is unstable to its elements at 300 °C, and so stands for an impure film)", "375 to 500 °C": "no growth of Ni2Si", "525 to 600 °C": "no growth of Ni2Si; the precursor by itself deposits more if its residues can form Ni3C (which is unstable to its elements at 300 °C, and so stands for an impure film)", "625 to 650 °C": "no growth of Ni2Si"}}, "one_simulated_cycle": {"about": "Cycle 20 of rev-vdW-DF2's simulation at 275 °C, on each nm². Only the largest amounts are given.", "doses": [{"dose": "Ni(iPr-dad)2", "gases_given_off_less_taken_up": {"H2(g)": 7.3, "HCN(g)": 6.0, "CH2CCH2(g)": 2.9, "CH3CHCH2(g)": 2.8, "Ni(iPr-dad)2(g)": -2.1, "iPr-dad(g)": 1.1, "C2H2(g)": 0.027}, "left_after_its_purge": {"Si*": 14, "C2*": 2.2, "CN*": 0.42, "CHC*": 0.058}, "change_in_solids": {"NiSi(s)": 2.5, "NiSi2(s)": -0.44}}, {"dose": "SiH3CH3", "gases_given_off_less_taken_up": {"H2(g)": 5.1, "SiH3CH3(g)": -4.2, "CH4(g)": 2.0, "CH3CHCH2(g)": 0.96, "C2H4(g)": 0.25, "HCN(g)": 0.18, "CH2CCH2(g)": 0.039}, "left_after_its_purge": {"Si*": 16, "C2*": 1.7, "CN*": 0.26}, "change_in_solids": {"NiSi2(s)": 2.5, "NiSi(s)": -2.5}}]}, "simulated_window_up_to_400_°C": {"rev-vdW-DF2": "none", "r²SCAN+rVV10": "none", "optB88-vdW": "none", "RPBE": "none", "agreement": "No functional has one.", "rev-vdW-DF2, if every adsorbate crowds every other": "none", "rev-vdW-DF2, if the steps whose tops weren't found have no barrier": "none", "self-limited growth, without the window's other conditions": {"rev-vdW-DF2": "200 to 325 °C", "r²SCAN+rVV10": "250 and 325 to 400 °C", "optB88-vdW": "225 °C", "RPBE": "none"}}}